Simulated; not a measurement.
{"capacitor": "A film of wurtzite AlN (0001), 8 cation planes thick, at the polar bulk's lattice, between Zr-ended ZrB₂(0001) electrodes", "model": "It's a periodic stack at 0 K, which starts as one domain with abrupt, coherent interfaces, though the search may move their outermost anions. One slab of the electrode joins the film's top to the next image's bottom, which shorts the capacitor. The cell's area is 8.3 Å², each plane has 1 of the film's cations, and the electrodes are strained onto it. Unless a change is named, the film starts stoichiometric, in whole bilayers. Polarisation is counted from the flat, layered form's, so it points to the metal-polar face.", "method": "Plane-wave PAW DFT in VASP 6.6.1 at 520 eV, with 16 irreducible k-points, Gaussian smearing of 0.15 eV and no spin. For each face the learned potential PET-MAD proposed structures, from a basin-hopping search of the registry and the outermost atoms' places, at one orientation of the electrode. The whole stack's atoms and its third cell vector were then relaxed in r²SCAN+rVV10, with PET-MAD proposing the steps. Every other method is a single point on that structure. A barrier is the distance from the Fermi level to the film's band edge, extrapolated to its outermost cations along the straight line of the electrostatic potential at its middle's atoms, whose slope is the field. In a polar (001) fluorite that line is fitted with a tail from each face, which falls to 31% a plane, so its field is the one that the middle would have without the faces' distortions. r²SCAN+rVV10's edges are those of a crystal that repeats the film's middle, on a Γ-centred mesh and without spin–orbit coupling. Each other method's edges are those, moved by its difference from r²SCAN+rVV10 in the bulk. r²SCAN+rVV10, PBEsol, LDA and RPBE, whose gaps are too small, are each self-consistent in the whole stack, as is TASK, whose gap is wider. The values with HSE06's edges keep r²SCAN+rVV10's potential and Fermi level in the stack. The polarisation is the Berry phase of the crystal that repeats the middle, and the displacement field adds the electrons' response to the film's field, by PBEsol's optical permittivity. A layer's offset is null where it lacks a fifth or more of the bulk's anions. A contact is a pair within 1.2 times the sum of its covalent radii, and isn't a bond where anions lie between two metals.", "known_errors": "These ideal interfaces miss our marks against measured ones, which are rough, oxidised and full of defects. Our 52 barriers with HSE06's edges are a mean of 0.6 eV (28%) off, counting three that we couldn't calculate as wholly wrong, and their changes between electrodes 0.47 eV (94%), with 71% of signs right. In GaN the Fermi level always came out too near the valence band, by up to 1.2 eV. In our own tests, HSE06 in the whole stack differed from its edges alone by a mean of 0.15 eV, and by up to 0.7 (25%). An electrode twice as thick moved two stacks' barriers by up to 0.07 eV (3%), and Quantum ESPRESSO matched VASP's PBEsol barriers to a mean of 0.01 eV (under 1%). The barriers' changes on switching also miss our mark. Eight are a mean of 0.7 eV (130%) from measured ones, which is worse than guessing no change. SrRuO₃'s screening length on BaTiO₃ is 2.1 and 3.4 times two measured ones. An electrode twice as thick moved two stacks' changes by 0.05 eV (14 and 10%). Faces of nearly the same energy can have very different barriers, and the search can miss a lower one. Between HfO₂, Hf₀.₅Zr₀.₅O₂ and ZrO₂ on one electrode, beyond the usual shift between those films, 30% of the barriers differed by over 0.25 eV (14% of their mean), and the worst by 2.5 eV, which can reverse the change on switching. So such a difference may come from the face that was found, and not from the film or electrode.", "numerical_checks": "The relaxation took 4 DFT points, and left a largest force of 0.023 eV/Å. A single point with spin ended with no moment over 0.05 µB. A finer k-mesh moves PBEsol's barriers by up to 0.038 eV (0.9% of its gap), and the voltage across the film from 2.052 to 2.083 V (by 1%).", "the_film's_bulk": {"lattice": "stress-free", "atoms_in_its_cell": 4, "that_cell's_r²SCAN+rVV10_edges_A": [3.101, 3.101, 4.968], "angles_deg": [90.0, 90.0, 120.0], "gaps_eV": {"r²SCAN+rVV10": 4.93, "PBEsol": 4.22, "LDA": 4.32, "RPBE": 4.34, "TASK": 6.01, "HSE06": 5.67}, "the_polar_phase's_r²SCAN+rVV10_polarisation_across_the_film_uC_per_cm2": 135.2, "its_PBEsol_optical_permittivity": 4.7}, "the_electrodes": {"crystal": "AlB₂-type ZrB₂", "face": "Zr-ended ZrB₂(0001)", "r²SCAN+rVV10_bulk_a_b_c_A": [3.165, 3.165, 3.546], "principal_strains_to_fit_the_film_percent": [-2.0, -2.0], "atomic_planes": 7, "atoms_in_its_first_plane": {"Zr": 1}}, "on_switching": {"about": "The downward state is the upward one inverted. Each polarity has its own lowest interfaces, so these include any change in their bonding or registry, which a real electrode may not follow. The effective screening length is ε₀ times the barrier's change over the displacement field's, and is negative where that bonding outweighs the imperfect screening.", "either_electrode": {"electron_barrier_with_the_polarisation_pointing_away_less_towards_it_eV": {"r²SCAN+rVV10": -2.14, "PBEsol": -2.05, "LDA": -2.05, "RPBE": -2.06, "TASK": -2.27, "the_methods_agree_in_sign": "yes", "PBEsol_on_a_finer_k-mesh": -2.08}, "r²SCAN+rVV10_effective_screening_length_A": -0.065}}, "polarised_upwards": {"outcome": "It stays polar, with 104% of the bulk's polarisation across its middle.", "between_the_outermost_cation_planes_A": 17.48, "barriers_at_the_bottom_and_top_eV": {"HSE06's edges on r²SCAN+rVV10's line-up": {"for_electrons": [0.79, 2.93], "for_holes": [4.94, 2.8]}, "r²SCAN+rVV10": {"for_electrons": [0.69, 2.84], "for_holes": [4.29, 2.15]}, "PBEsol": {"for_electrons": [0.35, 2.4], "for_holes": [3.93, 1.88]}, "LDA": {"for_electrons": [0.44, 2.49], "for_holes": [3.93, 1.89]}, "RPBE": {"for_electrons": [0.42, 2.48], "for_holes": [3.97, 1.91]}, "TASK": {"for_electrons": [1.35, 3.62], "for_holes": [4.72, 2.45]}, "PBEsol_on_a_finer_k-mesh": {"for_electrons": [0.36, 2.44], "for_holes": [3.92, 1.84]}}, "upward_field_in_the_film_MV_per_cm": {"r²SCAN+rVV10": 12.3, "PBEsol": 11.7, "LDA": 11.7, "RPBE": 11.8, "TASK": 13.0}, "r²SCAN+rVV10_in_the_middle": {"upward_polarisation_of_its_structure_at_no_field_uC_per_cm2": 140.5, "upward_displacement_field_uC_per_cm2": 145.6, "strain_across_the_film_percent": 0.4}, "r²SCAN+rVV10_cation_planes_from_the_bottom": {"height_A": [0.0, 2.49, 4.98, 7.48, 9.97, 12.47, 14.96, 17.48], "cations'_offset_above_their_layer's_anions_A": [0.65, 0.61, 0.62, 0.62, 0.62, 0.62, 0.62, 0.64], "that_offset_in_the_bulk_A": [0.59, 0.59, 0.59, 0.59, 0.59, 0.59, 0.59, 0.59], "states_at_the_Fermi_level_per_eV_and_cation": [0.0052, 0.00032, 4.6e-05, 6.9e-06, 2.9e-05, 0.00026, 0.002, 0.0062], "cations'_mean_Bader_charge_e": [2.39, 2.4, 2.4, 2.4, 2.4, 2.4, 2.4, 1.48]}, "r²SCAN+rVV10_interfaces": {"bottom": {"outermost_cations_to_the_electrode's_first_plane_A": 2.46, "that_plane's_buckling_A": 0.0, "outermost_non-metals'_heights_beyond_those_cations_A": {"N": [0.65]}, "contacts_from_the_film_to_the_electrode": [{"pair": "N–Zr", "per_nm2": 36.0, "shortest_and_mean_A": [2.54, 2.55]}, {"pair": "Al–Zr", "per_nm2": 36.0, "shortest_and_mean_A": [3.04, 3.04]}], "Bader_charge_of_the_electrode's_nearer_half_e_per_nm2": 6.73, "outermost_non-metals'_mean_Bader_charges_e": {"N": -2.35}, "search": "Of 192 structures relaxed on PET-MAD, no other was distinct and low enough to try in DFT."}, "top": {"outermost_cations_to_the_electrode's_first_plane_A": 2.47, "that_plane's_buckling_A": 0.0, "outermost_non-metals'_heights_beyond_those_cations_A": {"N": [-0.64]}, "contacts_from_the_film_to_the_electrode": [{"pair": "Al–Zr", "per_nm2": 36.0, "shortest_and_mean_A": [3.04, 3.05]}], "Bader_charge_of_the_electrode's_nearer_half_e_per_nm2": 4.11, "outermost_non-metals'_mean_Bader_charges_e": {"N": -2.42}, "search": "Of 192 structures relaxed on PET-MAD, no other was distinct and low enough to try in DFT."}}, "r²SCAN+rVV10_structure": {"formula": "Al8N8Zr4B6", "cell_A": [[3.101, 0.0, 0.0], [-1.55, 2.685, 0.0], [1.537, 0.904, 33.057]], "atoms_x_y_z_A": "Zr 0.00 1.79 -5.98; B 0.00 0.00 -4.20; B 1.55 0.90 -4.18; Zr 0.00 1.79 -2.46; N 1.55 0.90 -0.65; Al 0.00 0.00 0.00; N 0.00 0.01 1.87; Al 1.55 0.90 2.49; N 1.55 0.90 4.37; Al 0.00 0.01 4.98; N 0.00 0.00 6.86; Al 1.55 0.90 7.48; N 1.55 0.90 9.36; Al 0.00 0.00 9.97; N 0.00 0.00 11.85; Al 1.55 0.90 12.47; N 1.55 0.90 14.35; Al 0.00 0.00 14.96; N 0.00 0.00 16.84; Al 1.55 0.90 17.48; Zr 3.10 0.00 19.94; B -0.01 1.79 21.68; B 1.54 0.90 21.68; Zr 3.09 0.00 23.49; B -0.01 1.79 25.28; B 1.54 0.90 25.28"}}, "run_times": ["r²SCAN+rVV10 relaxation of the film's bulk crystal in VASP (4 atoms): 126 s on 32 vCPUs (AMD EPYC).", "r²SCAN+rVV10, PBEsol, LDA, RPBE, TASK band edges of the film's bulk crystal in VASP (4 atoms): 22 s on 32 vCPUs (AMD EPYC).", "HSE06 band edges of the film's bulk crystal in VASP (4 atoms): 49 s on 32 vCPUs (AMD EPYC).", "r²SCAN+rVV10 Berry phases and PBEsol optical permittivity of the film's bulk crystal in VASP (4 atoms): 206 s on 32 vCPUs (Intel Xeon).", "r²SCAN+rVV10 relaxation of an electrode's bulk crystal in VASP (3 atoms): 338 s on 16 vCPUs (AMD EPYC).", "search for an interface's structure with the learned potential PET-MAD, 2 runs (18 atoms): 93 to 110 s each on 32 vCPUs (AMD EPYC).", "first relaxation of a capacitor with the learned potential PET-MAD (26 atoms): 9 s on 8 vCPUs (Intel Xeon).", "r²SCAN+rVV10 relaxation of a capacitor in VASP, with steps from PET-MAD (26 atoms): 306 s on 32 vCPUs (Intel Xeon).", "r²SCAN+rVV10 single point of a capacitor in VASP, with Bader charges by critic2 (26 atoms): 125 s on 32 vCPUs (Intel Xeon).", "PBEsol, LDA, RPBE single points of a capacitor in VASP (26 atoms): 70 s on 32 vCPUs (AMD EPYC).", "PBEsol single point of a capacitor in VASP (26 atoms): 107 s on 32 vCPUs (AMD EPYC).", "r²SCAN+rVV10 single point of a capacitor with spin in VASP (26 atoms): 263 s on 32 vCPUs (AMD EPYC).", "TASK single point of a capacitor in VASP (26 atoms): 76 s on 32 vCPUs (AMD EPYC).", "r²SCAN+rVV10 band edges and Berry phase of a crystal that repeats the film's middle in VASP (4 atoms): 49 s on 32 vCPUs (AMD EPYC)."]}